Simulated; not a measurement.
{"formula": "Ba2TeF2", "space_group": "I4/mmm", "property": "dielectric response", "method": {"name": "r²SCAN perturbation theory for the field, and r²SCAN+rVV10 finite displacements for the vibrations, at 0 K", "program": "dft", "known_error": "In our tests against measurements, in r²SCAN, electronic permittivities of main-group and closed-shell compounds were typically 4% too high (65 crystals), and static ones under 20 were 4% off (85, mostly measured at room temperature)."}, "notes": ["The indices and the reflectance, at normal incidence, hold well below the gap and above the vibrations, and the polarisability is by Clausius and Mossotti's relation. A single permittivity is a mean over directions, and the single index and the reflectance follow from the mean electronic permittivity. The principal indices are listed lowest first, and the birefringence is their spread.", "Tensors have x along a and y in the plane of a and b, and a Born tensor is that of the atom at its site's listed position, with a row for each direction of the field.", "The listed frequencies are harmonic, at Γ and transverse, with each degenerate set given once. Stability away from Γ wasn't calculated.", "The values leave out spin–orbit coupling.", "The remaining notes are on the crystal's structure and ground state.", "The gap in r²SCAN+rVV10 is typically 20 to 30% too narrow, by our tests.", "With spin–orbit coupling a gap in r²SCAN+rVV10 is usually too narrow, so it needn't be nearer the real one than the gap without."], "structure": {"cell": {"a": 4.364, "c": 13.847}, "sites": [["Ba", "4e", 0, 0, 0.3568], ["Te", "2a", 0, 0, 0], ["F", "4d", 0, 0.5, 0.25]], "relaxed_in": "r²SCAN+rVV10", "starting_structure": "a calculated one from the Alexandria database"}, "values": {"static_permittivity": 11.0, "electronic_permittivity": 4.17, "ionic_permittivity": 6.81, "refractive_index": 2.04, "principal_refractive_indices": [1.908, 2.107, 2.107], "birefringence": 0.199, "reflectance_below_the_gap": 0.117, "electronic_polarisability_Å3_per_formula_unit": 16.2, "static_permittivity_tensor": [[10.9, 0, 0], [0, 10.9, 0], [0, 0, 11.1]], "electronic_permittivity_tensor": [[4.44, 0, 0], [0, 4.44, 0], [0, 0, 3.64]], "born_charges_e": [{"site": "Ba", "mean": 2.71, "tensor": [[2.68, 0, 0], [0, 2.68, 0], [0, 0, 2.78]]}, {"site": "Te", "mean": -2.2, "tensor": [[-2.48, 0, 0], [0, -2.48, 0], [0, 0, -1.64]]}, {"site": "F", "mean": -1.61, "tensor": [[-1.44, 0, 0], [0, -1.44, 0], [0, 0, -1.97]]}], "infrared_active_frequencies_cm-1": [83, 86, 208, 251], "permittivity_that_each_adds": [2.62, 1.61, 1.71, 0.88], "other_optical_frequencies_cm-1": [83, 140, 209, 250], "highest_polar_longitudinal_frequency_cm-1": 337}, "ground_state": {"method": "r²SCAN+rVV10", "program": "dft", "energy_above_hull_meV_per_atom": 0, "magnetic_order": "none"}, "notes_on_the_results": {"notes": ["Of the 6.81 that the ions add to the mean permittivity, 2.62 comes from the vibration at 83 cm⁻¹ (kinetic energy 71% Te and 26% Ba), 1.71 from that at 208 cm⁻¹ (88% F and 12% Ba) and 1.61 from that at 86 cm⁻¹ (68% Te and 32% Ba). The polar vibrations' mean frequency, weighted by what each adds and taken over inverse squares, is 102 cm⁻¹.", "The lowest optical vibration's kinetic energy is 98% Ba, and the highest one's 91% F.", "The structure's symmetry forbids piezoelectricity."]}, "run_times": {"this_property": ["r²SCAN+rVV10 finite-difference Γ-point phonons with their ground state (5 atoms, 147 k-points): 15 s on 16 vCPUs (AMD EPYC).", "r²SCAN DFPT permittivity and Born charges with their ground state (5 atoms, 147 k-points, further k-points of its own for the field's response): 33 s on 4 vCPUs (AMD EPYC).", "Together these used 6.2 vCPU-minutes."]}}